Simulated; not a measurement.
{"formula": "CsPrSiO4", "space_group": "P2_1/m", "property": "band gap", "method": {"name": "HSE06, without phonons or spin–orbit coupling", "program": "our DFT code"}, "notes": ["Real 4f levels can lie within the gap, and absorb light below it.", "Coordinates of k are in the reciprocal axes of the conventional cell.", "The remaining notes are on the crystal's structure and ground state.", "Pr is calculated as trivalent, with its 4f electrons held in the core, so their moment and levels are left out. Its PAW file is pslibrary's, regenerated with an added f projector that was set by agreement with VASP.", "Pr's filled 4f level can really lie above the anions' bands, and narrow the gap greatly. Pr₂O₃'s measured optical gap is 3.9 eV (quoted by Boust et al., arXiv:2110.00400), while in our test HSE06 gave 5.3 with Pr's 4f shell frozen."], "values": {"band_gap_eV": 6.24, "gap_type": "indirect, but nearly direct", "valence_top_at": "zone-boundary point k = (0, 0, 0.5)", "conduction_bottom_at": "Γ", "least_direct_gap_eV": 6.25, "least_direct_gap_at": "Γ"}, "structure": {"cell": {"a": 5.843, "b": 5.709, "c": 8.055, "beta": 107.15}, "sites": [["Cs", "2e", 0.2082, 0.25, 0.4323], ["Pr", "2e", 0.2689, 0.25, 0.952], ["Si", "2e", 0.7282, 0.25, 0.843], ["O", "2e", 0.898, 0.25, 0.7161], ["O", "2e", 0.9056, 0.25, 0.0436], ["O", "4f", 0.4528, 0.5248, 0.1779]], "relaxed_in": "r²SCAN", "starting_structure": "a calculated one from the Alexandria database"}, "ground_state": {"method": "r²SCAN", "program": "our DFT code", "energy_above_hull_meV_per_atom": 15, "band_gap_eV": 5.34, "magnetic_order_without_4f_moments": "none"}, "notes_on_the_results": {"on_the_method": {"known_error": "In our tests on 19 crystals other than halides to which it gave over 6 eV, HSE06 missed the measured gap, mostly an edge of absorption, by 0.65 eV on average, and was usually too narrow."}}, "run_times": {"this_property": ["Our DFT code, HSE06 single point with band energies (14 atoms, 24 k-points, bands at 7 k-points): 67 s on 16 vCPUs (AMD EPYC)."]}}